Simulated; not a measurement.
{"formula": "Au2InTe4", "space_group": "I4_1/amd", "property": "orbital make-up of the electronic states", "method": {"name": "r²SCAN+rVV10, with Löwdin's projections of the states", "program": "our DFT code", "known_error": "In our tests on 61 crystals, our DFT code and VASP agreed within 0.05 eV on a centre and 1 point on a share nine times in ten, but another choice of orbitals often changes a share by 10 to 60% of itself, and typically moves a centre by 0.1 eV, or by 0.3 for an early metal's d and 0.7 for a metal's p."}, "notes": ["Our DFT code projects the states on free atoms' orbitals, made orthogonal by Löwdin's method, and our own script averages over energy, so counts and shares are approximate.", "A shell's centre is the mean energy of the middle 80% of its filled states, over all its element's atoms, and its marks are the means around their 10% and 90% points. Its count includes its share of the bonds, so a formally empty shell has one too.", "Energies are from the Fermi level, and states are counted down to −12 eV, or −17 for In 5s, In 5p, Te 5s and Te 5p. A shell may have gaps between its marks, so its centre is a mean and needn't be a level. Weight in a distant band can pull a mark far out, and the centre too.", "Densities of states are of both spins, and are converged to about 5%, except beside narrow peaks and in dips. Those at the Fermi level are averaged over about 0.1 eV, so beside a steep edge they take in its tail.", "The rest of the states lies in shells that aren't named, such as most elements' outer s, or in no orbital, as between the atoms. Most metals' empty p shells aren't projected on, so their neighbours' counts and shares take in part of that weight.", "These states are calculated without spin–orbit coupling, which would split Au 5d, In 5p and Te 5p."], "values": {"filled_shells": {"Au 5d": {"electrons_per_atom": 9.6, "centre_eV": -4.82, "lower_mark_eV": -6.1, "upper_mark_eV": -3.2}, "In 5s": {"electrons_per_atom": 1.2, "centre_eV": -6.08, "lower_mark_eV": -10.9, "upper_mark_eV": -2.8}, "In 5p": {"electrons_per_atom": 1.7, "centre_eV": null, "lower_mark_eV": null, "upper_mark_eV": -1.4}, "Te 5s": {"electrons_per_atom": 1.8, "centre_eV": -11.61, "lower_mark_eV": -12.5, "upper_mark_eV": -6.9}, "Te 5p": {"electrons_per_atom": 4.3, "centre_eV": -3.12, "lower_mark_eV": -6.1, "upper_mark_eV": -1.1}}, "states_at_the_fermi_level_per_eV_per_atom": 0.34, "mean_states_per_eV_per_atom_in_ranges_from_the_fermi_level": {"−1.5 to 0 eV": 0.49, "−0.3 to 0 eV": 0.35, "0 to 0.3 eV": 0.34, "0 to 1.5 eV": 0.43}, "shares_at_the_fermi_level_percent": {"Te 5p": 66, "Au 5d": 18, "Te 5s": 5, "In 5s": 4, "In 5p": 3, "the rest": 4}, "states_at_the_fermi_level_per_eV_per_atom_of_its_element": {"Au 5d": 0.21, "In 5s": 0.096, "In 5p": 0.083, "Te 5s": 0.028, "Te 5p": 0.4}}, "structure": {"origin_choice": 2, "cell": {"a": 7.673, "c": 14.734}, "sites": [["Au", "8c", 0, 0, 0], ["In", "4b", 0, 0.25, 0.375], ["Te", "16h", 0, 0.0037, 0.7674]], "relaxed_in": "r²SCAN+rVV10", "starting_structure": "a calculated one from the Alexandria database"}, "ground_state": {"method": "r²SCAN+rVV10", "program": "our DFT code", "energy_above_hull_meV_per_atom": 99, "magnetic_order": "none"}, "notes_on_the_results": {"notes": ["Part of In 5p lies far down, among the s bands, which pull its lower mark down to −11.9 eV, and can pull its centre too, which comes out at −4.91 eV, so neither is given as a value.", "Within 1.5 eV of the Fermi level the density of states, per eV and atom and averaged over about 0.1 eV, is highest (1.34) at −1.25 eV. It stays above half of that from −2.03 to −1.02 eV, which reaches beyond those 1.5 eV. Within 1.5 eV of the Fermi level it is lowest (0.018) at −0.70 eV."]}, "run_times": {"this_property": ["Our DFT code, r²SCAN+rVV10 single point with density of states (14 atoms, 5×5×5 k-mesh, 10×10×10 k-mesh for the density of states): 21 s on 16 vCPUs (AMD EPYC)."]}}